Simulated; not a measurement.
{"material": "Al₀.₀₆₂₅Ga₀.₉₃₇₅N/In₀.₁₂₅Al₀.₈₇₅N on GaN(0001)", "family": "junctions of wurtzite nitrides and oxides", "design": {"substrate": "GaN", "face": "0001", "first": "Al0.0625Ga0.9375N", "second": "In0.125Al0.875N"}, "junction": "Al₀.₀₆₂₅Ga₀.₉₃₇₅N/In₀.₁₂₅Al₀.₈₇₅N on GaN(0001)", "substrate": "GaN", "face": "0001", "method": "VASP. Each layer is strained to the substrate's lattice and relaxed in r²SCAN+rVV10. Its band edges are HSE06's, plus the shift that spin–orbit coupling gives the valence edge in r²SCAN. A superlattice of the two, relaxed in r²SCAN, lines them up. An alloy's conduction edge is the centre of its lowest unfolded valley.", "check_against_measurements": {"summary": "Against ten measured wurtzite junctions, all with GaN or ZnO as one side, changes in the barrier for holes were worse than predicting none. That comes from ScAlN on GaN, which missed a second-hand value (Jin et al., 2020, as quoted by Lonergan et al., 2026) by 0.79 eV. Our DFT code gives the same barrier within 0.01, and the cause is unchecked. Scandium was left out of these rules after that was seen. The other nine missed by 0.07 on average, where their measured barriers average only 0.11 and none is over 0.25, so they miss the bar too. Of four barriers for electrons, two came out at about half the measured value, and one at over twice it. Larger barriers are unchecked, and the gaps weren't scored.", "properties": {"barrier for electrons": {"bar": "missed, with only four measured junctions against the six needed, which were 0.18 eV off on barriers that average 0.33", "least_change_taken_as_resolved": "0.35 eV"}, "barrier for holes": {"bar": "missed, with an error in a change of 0.25 eV, or 0.09 without one junction with scandium, where predicting no change has 0.17 and the bar is half of that", "least_change_taken_as_resolved": "0.35 eV"}}, "failed": {"barrier for holes, counting one junction with scandium, which was then left out of the family": "an error in a change of 0.25 eV, against a bar of 0.09 and 0.17 for predicting no change"}}, "limits": "The atoms are at rest and the interfaces abrupt. Each layer is taken as coherent and uniform, whether or not it could be grown so. This method's gaps are mostly too small, by up to about 0.3 eV in cubic III–V compounds, 0.5 in cubic II–VI ones and 0.9 in ZnO, so it can close a narrow gap that is really open. On this polar face the layers' polarisation gives them fields. The barriers are the steps at the interfaces, without those. An alloy's small cell can split its top valence bands without any strain, which lifts its valence edge. The small cell also mixes the valleys, so the conduction edge can lie 0.3 eV above the cell's lowest level, and is then uncertain by about 0.1. The line-up is the mean over two cuts of the alloy's cell, of which the first is shown.", "definition": "A barrier is the step in energy that a carrier meets in passing from the first layer into the second, as the mean of the superlattice's two interfaces. For electrons it is the second layer's conduction edge less the first's, and for holes the first layer's valence edge less the second's.", "barriers_eV": {"HSE06": {"electrons": 0.569, "holes": 0.421}, "HSE06 with spin–orbit coupling": {"electrons": 0.569, "holes": 0.423}}, "alignment_as_calculated": "of type I, with both carriers in the first layer", "fields_along_0001_in_the_superlattices_layers_MV_per_cm": [-3.0, 4.1], "first_layer": {"material": "Al0.0625Ga0.9375N", "cell": "one special quasirandom structure of 32 atoms", "unstrained_a_by_Vegards_law_A": 3.177, "mean_strain_in_plane_percent": 0.16, "strain_along_growth_axis_percent": -0.05, "mean_tensile_stress_in_plane_GPa": 0.8, "mean_bond_lengths_A": {"Al–N": 1.897, "Ga–N": 1.948}, "band_gap_eV": {"HSE06": 3.349, "HSE06 with spin–orbit coupling": 3.346}, "HSE06_valleys_above_conduction_edge_eV": {"Γ": [0.0], "U": [2.1, 2.1, 2.1], "K": [2.98], "M": [3.01, 3.01, 3.01]}, "r2SCAN_splitting_of_top_two_valence_bands_by_strain_and_the_cells_low_symmetry_eV": 0.004, "structure_before_relaxing": {"cell_A": [[6.364, 0.0, 0.0], [-3.182, 5.511, 0.0], [0.0, 0.0, 10.326]], "symbols": ["Al", "N", "Ga", "N", "Ga", "N", "Ga", "N", "Ga", "N", "Ga", "N", "Ga", "N", "Ga", "N", "Ga", "N", "Ga", "N", "Ga", "N", "Ga", "N", "Ga", "N", "Ga", "N", "Ga", "N", "Ga", "N"], "positions_A": [[0.0, 1.837, 1.291], [0.0, 1.837, 3.227], [1.591, 0.919, 3.872], [1.591, 0.919, 0.645], [0.0, 1.837, 6.454], [0.0, 1.837, 8.39], [1.591, 0.919, 9.035], [1.591, 0.919, 5.809], [-1.591, 4.593, 1.291], [-1.591, 4.593, 3.227], [0.0, 3.674, 3.872], [0.0, 3.674, 0.645], [-1.591, 4.593, 6.454], [-1.591, 4.593, 8.39], [0.0, 3.674, 9.035], [0.0, 3.674, 5.809], [3.182, 1.837, 1.291], [3.182, 1.837, 3.227], [4.773, 0.919, 3.872], [4.773, 0.919, 0.645], [3.182, 1.837, 6.454], [3.182, 1.837, 8.39], [4.773, 0.919, 9.035], [4.773, 0.919, 5.809], [1.591, 4.593, 1.291], [1.591, 4.593, 3.227], [3.182, 3.674, 3.872], [3.182, 3.674, 0.645], [1.591, 4.593, 6.454], [1.591, 4.593, 8.39], [3.182, 3.674, 9.035], [3.182, 3.674, 5.809]]}, "structure_after_relaxing": {"cell_A": [[6.364, 0.0, 0.0], [-3.182, 5.511, 0.0], [0.0, 0.0, 10.33]], "symbols": ["Al", "N", "Ga", "N", "Ga", "N", "Ga", "N", "Ga", "N", "Ga", "N", "Ga", "N", "Ga", "N", "Ga", "N", "Ga", "N", "Ga", "N", "Ga", "N", "Ga", "N", "Ga", "N", "Ga", "N", "Ga", "N"], "positions_A": [[-0.0, 1.837, 1.282], [-0.0, 1.837, 3.179], [1.585, 0.922, 3.859], [1.556, 0.939, 0.671], [0.0, 1.837, 6.452], [-0.0, 1.837, 8.399], [1.588, 0.92, 9.043], [1.589, 0.92, 5.811], [-1.59, 4.594, 1.284], [-1.591, 4.593, 3.234], [-0.0, 3.667, 3.859], [0.0, 3.634, 0.671], [-1.589, 4.594, 6.45], [-1.588, 4.594, 8.404], [-0.0, 3.671, 9.043], [-0.0, 3.672, 5.811], [3.182, 1.836, 1.284], [3.182, 1.837, 3.234], [4.779, 0.922, 3.859], [4.808, 0.939, 0.671], [3.182, 1.835, 6.45], [3.182, 1.834, 8.404], [4.776, 0.92, 9.043], [4.775, 0.92, 5.811], [1.59, 4.594, 1.284], [1.591, 4.593, 3.234], [3.182, 3.674, 3.868], [3.182, 3.674, 0.65], [1.589, 4.594, 6.45], [1.588, 4.594, 8.404], [3.182, 3.674, 9.033], [3.182, 3.674, 5.82]]}}, "second_layer": {"material": "In0.125Al0.875N", "cell": "one special quasirandom structure of 32 atoms", "unstrained_a_by_Vegards_law_A": 3.157, "mean_strain_in_plane_percent": 0.79, "strain_along_growth_axis_percent": -0.35, "mean_tensile_stress_in_plane_GPa": 3.5, "mean_bond_lengths_A": {"Al–N": 1.909, "In–N": 2.1}, "band_gap_eV": {"HSE06": 4.338, "HSE06 with spin–orbit coupling": 4.338}, "HSE06_valleys_above_conduction_edge_eV": {"Γ": [0.0], "U": [1.48, 1.49, 1.48], "K": [1.84], "M": [2.26, 2.24, 2.26]}, "r2SCAN_splitting_of_top_two_valence_bands_by_strain_and_the_cells_low_symmetry_eV": 0.122, "structure_before_relaxing": {"cell_A": [[6.364, 0.0, 0.0], [-3.182, 5.511, 0.0], [0.0, 0.0, 10.078]], "symbols": ["In", "N", "Al", "N", "Al", "N", "Al", "N", "Al", "N", "In", "N", "Al", "N", "Al", "N", "Al", "N", "Al", "N", "Al", "N", "Al", "N", "Al", "N", "Al", "N", "Al", "N", "Al", "N"], "positions_A": [[0.0, 1.837, 1.26], [0.0, 1.837, 3.149], [1.591, 0.919, 3.779], [1.591, 0.919, 0.63], [0.0, 1.837, 6.299], [0.0, 1.837, 8.189], [1.591, 0.919, 8.818], [1.591, 0.919, 5.669], [-1.591, 4.593, 1.26], [-1.591, 4.593, 3.149], [0.0, 3.674, 3.779], [0.0, 3.674, 0.63], [-1.591, 4.593, 6.299], [-1.591, 4.593, 8.189], [0.0, 3.674, 8.818], [0.0, 3.674, 5.669], [3.182, 1.837, 1.26], [3.182, 1.837, 3.149], [4.773, 0.919, 3.779], [4.773, 0.919, 0.63], [3.182, 1.837, 6.299], [3.182, 1.837, 8.189], [4.773, 0.919, 8.818], [4.773, 0.919, 5.669], [1.591, 4.593, 1.26], [1.591, 4.593, 3.149], [3.182, 3.674, 3.779], [3.182, 3.674, 0.63], [1.591, 4.593, 6.299], [1.591, 4.593, 8.189], [3.182, 3.674, 8.818], [3.182, 3.674, 5.669]]}, "structure_after_relaxing": {"cell_A": [[6.364, 0.0, 0.0], [-3.182, 5.511, 0.0], [0.0, 0.0, 10.091]], "symbols": ["In", "N", "Al", "N", "Al", "N", "Al", "N", "Al", "N", "In", "N", "Al", "N", "Al", "N", "Al", "N", "Al", "N", "Al", "N", "Al", "N", "Al", "N", "Al", "N", "Al", "N", "Al", "N"], "positions_A": [[-0.0, 1.823, 1.212], [-0.0, 1.698, 3.331], [1.598, 0.904, 3.81], [1.73, 0.857, 0.556], [-0.0, 1.807, 6.335], [-0.0, 1.82, 8.252], [1.617, 0.911, 8.773], [1.601, 0.899, 5.729], [-1.598, 4.612, 1.183], [-1.717, 4.679, 3.086], [0.0, 3.72, 3.814], [0.0, 3.822, 0.577], [-1.614, 4.589, 6.344], [-1.616, 4.591, 8.229], [0.0, 3.694, 8.759], [-0.0, 3.671, 5.941], [3.182, 1.826, 1.23], [3.182, 1.835, 3.18], [4.766, 0.904, 3.81], [4.634, 0.857, 0.556], [3.182, 1.84, 6.282], [3.182, 1.85, 8.177], [4.747, 0.911, 8.773], [4.763, 0.899, 5.729], [1.598, 4.612, 1.183], [1.717, 4.679, 3.086], [3.182, 3.693, 3.738], [3.182, 3.661, 0.63], [1.614, 4.589, 6.344], [1.616, 4.591, 8.229], [3.182, 3.663, 8.812], [3.182, 3.676, 5.674]]}}, "superlattice_before_relaxing": {"cell_A": [[6.364, 0.0, 0.0], [-3.182, 5.511, 0.0], [0.0, 0.0, 30.632]], "symbols": ["Al", "N", "Ga", "N", "Ga", "N", "Ga", "N", "Ga", "N", "Ga", "N", "Ga", "N", "Ga", "N", "Ga", "N", "Ga", "N", "Ga", "N", "Ga", "N", "Ga", "N", "Ga", "N", "Ga", "N", "Ga", "N", "Al", "N", "Ga", "N", "Ga", "N", "Ga", "N", "Ga", "N", "Ga", "N", "Ga", "N", "Ga", "N", "In", "N", "Al", "N", "Al", "N", "Al", "N", "Al", "N", "In", "N", "Al", "N", "Al", "N", "Al", "N", "Al", "N", "Al", "N", "Al", "N", "Al", "N", "Al", "N", "Al", "N", "Al", "N", "In", "N", "Al", "N", "Al", "N", "In", "N", "Al", "N", "Al", "N", "Al", "N", "Al", "N"], "positions_A": [[-0.0, 1.837, 1.282], [-0.0, 1.837, 3.179], [1.585, 0.922, 3.859], [1.556, 0.939, 0.671], [0.0, 1.837, 6.452], [-0.0, 1.837, 8.399], [1.588, 0.92, 9.043], [1.589, 0.92, 5.811], [-1.59, 4.594, 1.284], [-1.591, 4.593, 3.234], [-0.0, 3.667, 3.859], [-0.0, 3.634, 0.671], [-1.589, 4.594, 6.45], [-1.588, 4.594, 8.404], [-0.0, 3.671, 9.043], [-0.0, 3.672, 5.811], [3.182, 1.836, 1.284], [3.182, 1.837, 3.234], [4.779, 0.922, 3.859], [4.808, 0.939, 0.671], [3.182, 1.835, 6.45], [3.182, 1.834, 8.404], [4.776, 0.92, 9.043], [4.775, 0.92, 5.811], [1.59, 4.594, 1.284], [1.591, 4.593, 3.234], [3.182, 3.674, 3.868], [3.182, 3.674, 0.65], [1.589, 4.594, 6.45], [1.588, 4.594, 8.404], [3.182, 3.674, 9.033], [3.182, 3.674, 5.82], [-0.0, 1.837, 11.612], [-0.0, 1.837, 13.509], [1.585, 0.922, 14.189], [1.556, 0.939, 11.001], [-1.59, 4.594, 11.615], [-1.591, 4.593, 13.565], [-0.0, 3.667, 14.189], [-0.0, 3.634, 11.001], [3.182, 1.836, 11.615], [3.182, 1.837, 13.565], [4.779, 0.922, 14.189], [4.808, 0.939, 11.001], [1.59, 4.594, 11.615], [1.591, 4.593, 13.565], [3.182, 3.674, 14.199], [3.182, 3.674, 10.98], [-0.0, 1.823, 16.708], [-0.0, 1.698, 18.827], [1.598, 0.904, 19.306], [1.73, 0.857, 16.051], [-0.0, 1.807, 21.831], [-0.0, 1.82, 23.748], [1.617, 0.911, 24.268], [1.601, 0.899, 21.224], [-1.598, 4.612, 16.679], [-1.717, 4.679, 18.581], [-0.0, 3.72, 19.309], [-0.0, 3.822, 16.073], [-1.614, 4.589, 21.84], [-1.616, 4.591, 23.724], [-0.0, 3.694, 24.255], [-0.0, 3.671, 21.437], [3.182, 1.826, 16.725], [3.182, 1.835, 18.676], [4.766, 0.904, 19.306], [4.634, 0.857, 16.051], [3.182, 1.84, 21.777], [3.182, 1.85, 23.673], [4.747, 0.911, 24.268], [4.763, 0.899, 21.224], [1.598, 4.612, 16.679], [1.717, 4.679, 18.581], [3.182, 3.693, 19.234], [3.182, 3.661, 16.126], [1.614, 4.589, 21.84], [1.616, 4.591, 23.724], [3.182, 3.663, 24.307], [3.182, 3.676, 21.169], [-0.0, 1.823, 26.799], [-0.0, 1.698, 28.918], [1.598, 0.904, 29.397], [1.73, 0.857, 26.142], [-1.598, 4.612, 26.77], [-1.717, 4.679, 28.672], [-0.0, 3.72, 29.4], [-0.0, 3.822, 26.164], [3.182, 1.826, 26.816], [3.182, 1.835, 28.767], [4.766, 0.904, 29.397], [4.634, 0.857, 26.142], [1.598, 4.612, 26.77], [1.717, 4.679, 28.672], [3.182, 3.693, 29.325], [3.182, 3.661, 26.217]]}, "superlattice_after_relaxing": {"cell_A": [[6.364, 0.0, 0.0], [-3.182, 5.511, 0.0], [0.0, 0.0, 30.632]], "symbols": ["Al", "N", "Ga", "N", "Ga", "N", "Ga", "N", "Ga", "N", "Ga", "N", "Ga", "N", "Ga", "N", "Ga", "N", "Ga", "N", "Ga", "N", "Ga", "N", "Ga", "N", "Ga", "N", "Ga", "N", "Ga", "N", "Al", "N", "Ga", "N", "Ga", "N", "Ga", "N", "Ga", "N", "Ga", "N", "Ga", "N", "Ga", "N", "In", "N", "Al", "N", "Al", "N", "Al", "N", "Al", "N", "In", "N", "Al", "N", "Al", "N", "Al", "N", "Al", "N", "Al", "N", "Al", "N", "Al", "N", "Al", "N", "Al", "N", "Al", "N", "In", "N", "Al", "N", "Al", "N", "In", "N", "Al", "N", "Al", "N", "Al", "N", "Al", "N"], "positions_A": [[0.0, 1.8, 1.29], [0.0, 1.804, 3.191], [1.588, 0.913, 3.867], [1.568, 0.918, 0.645], [0.0, 1.832, 6.443], [-0.0, 1.835, 8.394], [1.585, 0.917, 9.035], [1.592, 0.914, 5.82], [-1.614, 4.59, 1.32], [-1.606, 4.584, 3.264], [0.0, 3.648, 3.835], [0.0, 3.629, 0.865], [-1.584, 4.586, 6.442], [-1.585, 4.593, 8.4], [-0.0, 3.667, 9.035], [0.0, 3.662, 5.8], [3.182, 1.833, 1.265], [3.182, 1.83, 3.229], [4.776, 0.913, 3.867], [4.796, 0.918, 0.645], [3.182, 1.826, 6.458], [3.182, 1.829, 8.412], [4.779, 0.917, 9.035], [4.772, 0.914, 5.82], [1.615, 4.59, 1.32], [1.606, 4.585, 3.264], [3.182, 3.657, 3.89], [3.182, 3.671, 0.584], [1.584, 4.586, 6.442], [1.585, 4.593, 8.4], [3.182, 3.675, 9.012], [3.182, 3.663, 5.839], [-0.0, 1.841, 11.61], [-0.0, 1.847, 13.523], [1.609, 0.921, 14.146], [1.551, 0.941, 10.996], [-1.593, 4.593, 11.59], [-1.598, 4.593, 13.539], [-0.0, 3.697, 14.168], [-0.0, 3.633, 10.996], [3.182, 1.844, 11.579], [3.182, 1.855, 13.52], [4.754, 0.921, 14.146], [4.813, 0.941, 10.996], [1.593, 4.593, 11.59], [1.598, 4.593, 13.539], [3.182, 3.674, 14.187], [3.182, 3.679, 10.957], [-0.0, 1.827, 16.743], [0.0, 1.705, 18.849], [1.598, 0.911, 19.325], [1.726, 0.861, 16.083], [0.0, 1.811, 21.839], [0.0, 1.824, 23.743], [1.617, 0.915, 24.266], [1.602, 0.903, 21.23], [-1.602, 4.62, 16.713], [-1.718, 4.686, 18.602], [-0.0, 3.727, 19.329], [-0.0, 3.83, 16.127], [-1.614, 4.594, 21.847], [-1.617, 4.594, 23.719], [0.0, 3.699, 24.253], [0.0, 3.676, 21.443], [3.182, 1.833, 16.745], [3.182, 1.84, 18.687], [4.766, 0.911, 19.325], [4.638, 0.861, 16.083], [3.182, 1.844, 21.787], [3.182, 1.855, 23.67], [4.747, 0.915, 24.266], [4.762, 0.903, 21.23], [1.602, 4.62, 16.713], [1.718, 4.686, 18.602], [3.182, 3.699, 19.255], [3.182, 3.672, 16.163], [1.614, 4.594, 21.847], [1.617, 4.594, 23.719], [3.182, 3.668, 24.307], [3.182, 3.68, 21.175], [0.0, 1.828, 26.782], [0.0, 1.701, 28.884], [1.596, 0.907, 29.371], [1.73, 0.86, 26.128], [-1.596, 4.616, 26.76], [-1.714, 4.679, 28.652], [0.0, 3.718, 29.387], [0.0, 3.827, 26.148], [3.182, 1.827, 26.803], [3.182, 1.835, 28.74], [4.768, 0.907, 29.371], [4.634, 0.86, 26.128], [1.596, 4.616, 26.759], [1.715, 4.679, 28.651], [3.182, 3.692, 29.295], [3.182, 3.664, 26.205]]}, "run_times": ["r²SCAN+rVV10 relaxation of a strained layer in VASP, 2 runs (32 atoms): 1,335 to 1,568 s each on 16 vCPUs (AMD EPYC, Intel Xeon).", "r²SCAN and HSE06 levels of a strained layer in VASP, 2 runs (32 atoms): 1,230 to 3,605 s each on 16 vCPUs (AMD EPYC).", "r²SCAN levels of a strained layer, without and with spin–orbit coupling, in VASP, 2 runs (32 atoms): 554 to 864 s each on 16 vCPUs (AMD EPYC, Intel Xeon).", "r²SCAN relaxation of the superlattice in VASP, 2 runs (96 atoms): 1,525 to 2,488 s each on 60 vCPUs (AMD EPYC)."]}